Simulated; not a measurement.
{"formula": "La12YMg3", "space_group": "P4/mmm", "property": "magnetic ground state among collinear orders", "method": {"name": "r²SCAN", "program": "dft", "known_error": "On metals with no moment on V to Ni or in an f shell in our tests, it told rightly whether a magnet has a net moment or is an antiferromagnet in 4 of 7, gave moments to 7 of 18 that have no magnetic order, and made weak magnets' moments several times too large. Its competing phases and elements may have used any of our builds. Put on one zero, their energies agreed within 0.13 meV per atom in nine of ten, but about one magnetic run in fifty ended in another state."}, "notes": ["The moments are spins alone, and a site's is that within a sphere whose radius is about 0.4 of its atom's shortest bond.", "A label such as La2 counts that element's sites, in the structure's order.", "r²SCAN can give a metal moments that are too large, or that the real one lacks, and can choose the wrong order."], "caution": "Some of these results are doubtful; see the notes after them.", "structure": {"cell": {"a": 5.196, "c": 20.764}, "sites": [["La", "1a", 0, 0, 0], ["La", "1b", 0, 0, 0.5], ["La", "2g", 0, 0, 0.2554], ["La", "4i", 0, 0.5, 0.1291], ["La", "4i", 0, 0.5, 0.3771], ["Y", "1c", 0.5, 0.5, 0], ["Mg", "1d", 0.5, 0.5, 0.5], ["Mg", "2h", 0.5, 0.5, 0.2544]], "relaxed_in": "r²SCAN", "starting_structure": "a calculated one from the Alexandria database"}, "values": {"magnetic_order": "antiferromagnetic", "kind_of_order_is_decided_in_this_method": true, "net_moment_μB_per_formula_unit": 0.0, "site_moments_μB": {"La2": [0.28, -0.28], "La3": [0.15, -0.15]}, "list_of_orders": [{"order": "the ground state's order (spins opposed in all of the La2–La3 pairs at 5.13 Å, all of the La2–La2 pairs at 5.15 Å and all of the La3–La3 pairs at 10.50 Å)", "energy_meV_per_magnetic_atom": -48}, {"order": "spins opposed in all of the La2–La3 pairs at 5.13 Å, none of the La2–La2 pairs at 5.15 Å and all of the La3–La3 pairs at 10.50 Å", "energy_meV_per_magnetic_atom": -8.8}, {"order": "parallel spins on La2 with La3 opposed (0.2 μB on only 1/3 of the La)", "energy_meV_per_magnetic_atom": 0}]}, "ground_state": {"method": "r²SCAN", "program": "dft", "energy_above_hull_meV_per_atom": 33}, "notes_on_the_results": {"notes": ["By their coarse meshes of k-points, the list's energies can be several meV off.", "Spins are opposed in all of the La2–La3 pairs at 5.08 Å and in all of the La2–La2 pairs at 5.20 Å.", "This is the lowest state found from seven collinear starts. The list's distances and energies, per magnetic atom, are from rougher runs with fewer k-points, on the structure relaxed from parallel spins. With the two compared states relaxed and with the full k-points, this state lies 57 meV per magnetic atom below the state whose large La spins are parallel. The list leaves out the state without moments, which lies at +0.7. The atoms that count as magnetic here are 1/4 of the La."]}}